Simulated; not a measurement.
{"what": "The least recoil energy that knocks AlF off a surface, as in sputtering and in the ion step of plasma atomic layer etching", "surface": "a rearranged form of amorphous Al₂O₃ with OH, then modified (added HF: 4 in the cell, or 3.6 per nm²)", "kick": "It's given to the group AlF, led by its Al, with ligands that it shared with its neighbours, along the outward normal. All its atoms get the same velocity, whereas a real collision usually hits one. Of a recoil of the Al alone, only 59% would be the motion of the group as a whole, so its threshold could be quite different.", "series": "Other records change the material, its ending, the modifier, its coverage, the kicked atoms or the angle.", "method": "Born–Oppenheimer molecular dynamics in plane-wave PAW DFT, with r²SCAN in VASP, a cutoff of 400 eV and no dipole correction. It has Γ alone, Gaussian smearing of 0.08 eV, whose free energy it follows, and the PAW files Al, F, H and O.", "search": "The kicked atoms are given one common velocity, and the rest start still, at 0 K. Velocity Verlet moves them on VASP's forces, with no thermostat and a time step that keeps each move under about 0.1 Å. As bonds stretch, the electrons are solved again from spin-polarised starts, and a lower state is taken. A trial near the threshold then goes back to about where that state became the lower. The energy that it still gains is added to the outward motion of the kicked atoms and their ligands. A trial ends once the leading atom has turned back, or has come clear, with whatever it carries, by 2.5 Å more than the covalent radii's sum and at least 4 Å, or by 0.8 Å less once it's over the whole slab and pulled by under 0.2 eV/Å. One that does neither in 1.6 ps or 700 steps, or that nears the slab's next image, counts as not leaving. One that is clear counts as leaving if it has energy to spare. That is its kinetic energy along the normal, less the binding that remains and the numerical drift of the total energy, of which a hot molecule, or one with atoms that weren't kicked, is charged only its rise's share. The binding comes from the slab and the fragment calculated apart, each neutral and as it stands. Kicks are tried until one that takes it off and one that doesn't lie within 6%. That assumes that a stronger kick never does less, which can fail where the atom runs into others or can take them with it. Where that seemed likely, a weaker kick was tried too.", "limits": "This is one site and one direction, and counts only the first flight. What leaves is taken to be neutral, and the electrons stay in their lowest state that was found. Their total spin is free to change, which a real flight may be too quick for, and would then cost more. There are no vibrations, which would spread the threshold, and no spin–orbit coupling, which would lower it for a heavy open-shell atom. It isn't the ion energy at which sputtering begins, since an ion passes on only part of its energy, and that has to be turned outwards.", "check_against_measurements": "Three thresholds in r²SCAN were checked against electron-beam damage. A threshold's largest part is the energy to free an atom, which was checked by 24 elements' cohesive energies, without zero-point or spin–orbit terms. In r²SCAN those are a mean of 0.36 eV (6%) off, and the differences between elements 0.51 eV (25%), of which 94% have the right sign. The three thresholds meet the marks that were set beforehand, and those differences miss theirs, of 20%. Neither check has a surface of this sort, so it's unchecked.", "slab": "Al₃₆F₄H₁₈O₆₁, over 111 Å². The slab was cut from a glass that the learned potential PET-MAD-S 1.6 quenched from the melt, and that r²SCAN+rVV10 relaxed to zero stress. Its lower part is held, and carries three split water molecules. That potential placed the water, and annealed the slab, and r²SCAN+rVV10 then chose among several forms. This is one patch of 1.1 nm² of one glass, whose sites differ from each other and from other patches'. All that, and any count in its name, describes the surface as it was first made. A further search with nothing added, on learned potentials and then in DFT, found a rearranged form, which is the start here. Its energy against the first, in eV a cell, is -0.96 in r²SCAN+rVV10, -0.97 in RPBE and -1.06 in rev-vdW-DF2. Back bonds broken: 7 Al–O. New ones: 8 Al–O. It has 2 fewer OH and 1 more H₂O. Some H has gone into the slab, down to 3.7 Å under its top cation. A real surface needn't have this form. The modified layer is the lowest, in r²SCAN+rVV10 in our DFT code, of those that learned potentials proposed after 5,718 trial structures. A plasma leaves a layer that is less ordered, and often thicker. Its lattice is r²SCAN+rVV10's, from our DFT code. Its free atoms were relaxed in r²SCAN in VASP, to a largest force of 0.02 eV/Å.", "threshold_in_r²SCAN": {"eV": 24.3, "between_eV": [23.64, 24.94], "found": "as the middle of those two kicks, to within 2.7%", "the_Al_leaves_just_above_it_as": "AlF(OH)"}, "the_kicked_atoms": {"about": "In r²SCAN, before the kick. Bonds are judged by distance, up to 1.25 times the covalent radii's sum, but none is counted between a compound's cations, and only one for an H on a non-metal. Bader's charges scatter by about 0.1 e between like atoms.", "kicked_mass_Da": 46.0, "depth_of_the_Al_under_the_highest_atom_Å": 3.63, "bonds_to_the_rest_Å": {"Al–O": [1.82, 1.9, 1.96, 1.97, 1.99], "F–Al": [1.89]}, "bonds_within_the_group_Å": {"Al–F": [1.83]}, "in_the_way": "Going straight, a kicked Al would pass 1.73 Å from O 101. They're 1.96 Å apart at rest, and their covalent radii sum to 1.87. That atom is carried off too.", "Bader_charges_e": {"the_kicked_Al": 2.52, "the_whole_group": 1.63, "mean_of_the_atoms_that_hold_it": {"Al": 2.52, "O": -1.63}}, "the_slab's_gap_on_these_k_points_eV": 4.59}, "frozen_removal_energy": {"about": "The energy to take the kicked atoms far away with every atom frozen, theirs and the slab's, as single points on the r²SCAN structure. The slab and the free atoms are each neutral, and each the lowest that a few starting spins led to. The other methods start from r²SCAN's electronic states, and only rVV10 has long-range dispersion. Nothing relaxes, so it's more than a desorption energy.", "eV": {"r²SCAN": 14.04, "r²SCAN+rVV10": 14.3, "PBEsol": 13.32, "RPBE": 11.6, "HSE06": 14.02}, "the_methods": "agree that it costs energy", "spread_eV": 2.7, "spread_%_of_r²SCAN's": 19.2, "moments_in_r²SCAN_μB": {"free AlF": 0, "the slab that is left": 2.0}}, "trials_in_r²SCAN": [{"kick_eV": 19.95, "outcome": "the Al turned back", "after_fs": 171, "steps_calculated": 127, "highest_rise_of_the_group's_centre_Å": 3.76, "drift_of_the_total_energy_%_of_the_kick": 1.8}, {"kick_eV": 23.64, "outcome": "the Al turned back", "after_fs": 180, "steps_calculated": 142, "highest_rise_of_the_group's_centre_Å": 4.05, "drift_of_the_total_energy_%_of_the_kick": 2.3}, {"kick_eV": 24.94, "outcome": "AlF(OH) leaves", "after_fs": 129, "steps_calculated": 104, "highest_rise_of_the_group's_centre_Å": 5.03, "kinetic_energy_along_the_normal_eV": 1.48, "binding_that_remains_eV": 0.1, "spare_eV": 1.22, "gained_by_changes_of_spin_state_eV": 0.02, "drift_of_the_total_energy_%_of_the_kick": 1.2}], "the_slowest_flight_that_left": {"about": "In r²SCAN, after the kick of 24.94 eV. The rise, the kinetic energy and the pull are along the normal, for the centre of mass of the kicked atoms with any ligands that hung on them, less any that have broken away. Their moment is that within the PAW spheres, which hold only part of it.", "columns": ["fs", "rise_Å", "kinetic_energy_eV", "the_cell's_potential_energy_eV", "pull_back_eV_per_Å", "moment_μB"], "rows": [[5.34, 0.54, 22.38, 2.5, 7.83, 0.0], [11.06, 1.06, 18.06, 5.91, 7.81, 0.0], [17.29, 1.58, 14.52, 7.83, 6.11, 0.0], [24.1, 2.08, 11.55, 9.51, 5.88, 0.0], [31.44, 2.55, 8.68, 11.56, 6.17, 0.0], [40.92, 3.07, 5.48, 13.13, 6.33, 0.0], [52.89, 3.55, 2.57, 13.6, 4.89, 0.0], [68.97, 4.02, 1.8, 15.52, 2.15, 0.09], [90.73, 4.5, 0.75, 16.77, 1.54, 0.23], [127.37, 5.01, 0.42, 16.35, -0.59, 0.25]], "hardest_pull_eV_per_Å": 8.47, "at_a_rise_of_Å": 0.71, "as_AlF(OH)_comes_clear": {"angle_from_the_normal_deg": 46, "kinetic_energy_of_its_sideways_motion_eV": 1.62, "kinetic_energy_of_its_rotation_and_vibration_eV": 2.82, "kinetic_energy_of_the_slab_eV": 3.0, "largest_move_of_an_atom_of_the_slab_Å": 1.37}}, "tests_of_the_method": {"The frozen removal energy in r²SCAN on a shifted 2×2 mesh": {"eV": 14.04, "difference_eV": 0.0, "difference_%": 0.0}, "The frozen removal energy in r²SCAN with harder or semicore PAW files at 600 eV": {"eV": 13.97, "difference_eV": -0.07, "difference_%": -0.5}}, "structure": {"about": "In Å, with atoms counted from 0.", "cell": [[10.363, 0.0, 0.0], [-0.074, 10.699, 0.0], [0.0, 0.0, 25.8]], "symbols": ["Al", "Al", "O", "O", "O", "Al", "O", "Al", "O", "O", "O", "Al", "O", "O", "O", "Al", "O", "Al", "Al", "Al", "Al", "O", "O", "O", "O", "Al", "O", "O", "O", "Al", "O", "Al", "O", "Al", "Al", "O", "O", "O", "O", "Al", "O", "O", "Al", "O", "H", "H", "O", "H", "H", "O", "H", "H", "Al", "Al", "O", "O", "O", "O", "O", "Al", "O", "Al", "Al", "O", "O", "Al", "O", "Al", "Al", "Al", "O", "Al", "O", "O", "Al", "O", "O", "Al", "Al", "O", "Al", "O", "Al", "Al", "Al", "Al", "Al", "O", "O", "O", "O", "O", "O", "O", "O", "O", "O", "O", "O", "H", "O", "O", "O", "H", "H", "O", "H", "H", "H", "F", "F", "H", "H", "H", "H", "H", "F", "H", "F"], "positions": [[1.776, 5.05, 4.104], [1.059, 2.227, 4.485], [7.309, 9.059, 3.923], [9.895, 2.857, 3.856], [2.843, 6.349, 4.106], [8.641, 10.293, 4.097], [2.407, 3.369, 4.13], [9.449, 4.684, 4.081], [7.394, 1.112, 4.008], [9.609, 8.793, 4.656], [0.419, 4.942, 5.326], [3.141, 7.388, 5.432], [5.21, 2.731, 4.013], [3.776, 9.044, 5.201], [1.708, 0.529, 4.281], [8.071, 7.672, 4.858], [9.387, 0.712, 5.424], [8.473, 2.212, 4.85], [3.864, 3.176, 5.336], [5.698, 9.097, 4.78], [2.936, 10.63, 5.5], [1.593, 7.613, 6.329], [4.031, 1.361, 5.509], [7.882, 4.029, 4.639], [8.667, 6.339, 3.703], [10.305, 8.272, 6.16], [9.011, 7.104, 6.36], [6.329, 7.542, 5.528], [4.096, 6.629, 6.674], [0.954, 4.024, 6.782], [0.801, 2.328, 6.245], [0.226, 0.58, 6.739], [2.728, 4.054, 6.619], [5.694, 1.061, 4.626], [6.879, 4.149, 6.114], [1.936, 10.629, 6.955], [9.971, 9.604, 7.252], [5.972, 10.427, 5.972], [5.134, 4.168, 6.174], [5.875, 6.843, 7.183], [7.274, 5.504, 7.122], [7.605, 2.534, 6.503], [4.009, 4.947, 7.604], [0.467, 5.129, 2.828], [0.559, 4.656, 2.0], [9.216, 6.821, 3.071], [5.081, 10.394, 3.52], [5.632, 10.403, 2.731], [5.85, 3.325, 3.611], [9.748, 10.666, 2.761], [9.607, 0.713, 2.198], [1.074, 0.032, 3.696], [8.962, 5.987, 7.783], [1.748, 7.243, 8.074], [10.005, 4.485, 7.895], [5.296, 5.724, 8.676], [2.491, 5.717, 8.499], [9.8, 1.351, 8.232], [0.034, 7.083, 8.513], [6.003, 10.043, 7.675], [4.245, 3.274, 8.479], [10.169, 4.327, 9.709], [2.694, 10.344, 8.545], [8.627, 5.616, 9.719], [2.313, 8.65, 8.992], [9.091, 9.928, 8.771], [6.184, 8.327, 8.226], [8.021, 1.789, 8.058], [6.197, 2.75, 10.657], [0.596, 1.659, 9.783], [4.512, 10.498, 8.565], [4.792, 5.69, 11.053], [2.222, 11.865, 9.293], [6.946, 2.62, 9.114], [3.214, 2.726, 9.84], [3.561, 4.277, 10.81], [8.542, 8.476, 9.707], [6.784, 8.344, 9.952], [2.593, 8.371, 10.853], [7.599, 0.031, 8.284], [8.82, 2.627, 11.989], [-0.733, 2.772, 10.468], [2.276, 5.314, 10.218], [4.72, 0.049, 10.368], [6.868, 10.742, 12.183], [9.841, 7.102, 10.248], [7.574, 5.668, 11.336], [1.412, 12.113, 11.624], [10.968, 5.632, 10.653], [3.306, 6.76, 10.744], [3.304, -0.702, 10.972], [7.273, 1.78, 11.808], [8.575, 4.349, 12.313], [7.067, 6.129, 13.307], [1.471, 3.419, 9.58], [13.498, -2.445, 12.85], [4.686, 1.791, 10.654], [6.204, 4.46, 11.103], [6.299, 6.931, 10.855], [5.146, 2.906, 8.407], [10.122, 10.638, 10.093], [0.759, 8.26, 11.166], [6.194, 9.904, 10.725], [5.252, 11.228, 13.876], [7.311, 7.056, 13.444], [5.495, 10.568, 13.223], [6.05, 5.133, 8.85], [6.067, 6.085, 13.327], [2.021, 11.332, 11.598], [4.634, 5.97, 12.824], [9.776, 1.97, 13.206], [14.106, -1.703, 13.029], [0.889, 12.16, 12.448], [8.606, 4.674, 13.221], [14.004, -3.279, 12.982], [10.375, 10.011, 10.792], [8.891, 6.934, 11.802], [0.559, 8.144, 12.107], [8.285, 9.976, 12.622]], "held_atoms": [0, 1, 2, 3, 4, 5, 6, 7, 8, 9, 10, 11, 12, 13, 14, 15, 16, 17, 18, 19, 20, 21, 22, 23, 24, 25, 26, 27, 28, 29, 30, 31, 32, 33, 34, 35, 36, 37, 38, 39, 40, 41, 42, 43, 44, 45, 46, 47, 48, 49, 50, 51], "kicked_atoms": [85, 116], "direction_of_the_kick": [0, 0, 1], "moves_of_over_0.2_Å_by_the_end_of_the_trial_at_24.94_eV": {"O 54": [-0.21, -0.08, -0.18], "O 56": [-0.03, 0.03, 0.28], "Al 61": [-0.31, -0.27, -0.11], "Al 62": [-0.15, 0.11, 0.11], "O 63": [0.18, -0.26, 0.18], "O 64": [-0.15, 0.14, 0.19], "O 66": [-0.24, 0.01, 0.01], "Al 69": [-0.17, -0.07, 0.19], "Al 71": [-0.04, -0.03, 0.2], "O 72": [-0.2, 0.16, 0.04], "O 76": [-0.27, -0.02, -0.02], "Al 78": [0.44, 0.13, 0.01], "Al 80": [-0.12, -0.07, 0.25], "O 81": [-0.26, -0.2, 0.16], "Al 82": [-0.06, -0.05, 0.3], "Al 84": [-0.11, -0.2, 0.13], "Al 85": [2.39, -0.14, 5.31], "Al 86": [-0.06, -0.19, -0.13], "O 88": [0.54, -0.36, 1.21], "O 90": [-0.14, 0.24, 0.02], "O 91": [-0.15, -0.12, 0.18], "O 92": [-0.19, -0.09, 0.22], "O 93": [-0.13, 0.19, 0.49], "O 94": [-0.25, 0.24, 0.31], "O 95": [0.5, 0.31, -0.14], "O 98": [0.06, -0.05, 0.19], "O 101": [-0.73, -1.52, 4.77], "O 102": [-0.25, -0.12, 0.16], "H 103": [0.3, -0.3, 0.45], "H 104": [-0.09, 0.11, 0.73], "O 105": [0.0, -0.19, 0.32], "H 107": [-0.11, 0.2, 0.48], "F 110": [-0.12, -0.04, 0.25], "H 111": [0.44, 0.27, 0.14], "H 113": [-0.48, -0.13, 0.21], "H 114": [0.2, 0.24, 0.04], "H 115": [-0.62, 0.07, 0.11], "F 116": [4.42, -0.77, 4.62], "H 117": [-1.24, -0.86, 4.18]}}, "run_times": ["r²SCAN relaxation in VASP (119 atoms): 684 s on 32 vCPUs (Intel Xeon).", "single point in VASP (r²SCAN), 7 runs (115 to 119 atoms): 81 to 601 s each on 32 vCPUs (AMD EPYC, Intel Xeon).", "single points of a free atom or molecule in VASP, in several spin states (r²SCAN), 3 runs (2 to 4 atoms): 49 to 76 s each on 16 vCPUs (AMD EPYC).", "a leg of a r²SCAN trajectory in VASP, 6 runs (119 atoms): 805 to 4,716 s each on 32 vCPUs (AMD EPYC).", "single points in VASP (r²SCAN, r²SCAN+rVV10, PBEsol, RPBE), 2 runs (117 to 119 atoms): 81 to 208 s each on 32 vCPUs (AMD EPYC, Intel Xeon).", "single points of a free atom or molecule in VASP, in several spin states (r²SCAN, r²SCAN+rVV10, PBEsol, RPBE) (2 atoms): 79 s on 16 vCPUs (AMD EPYC).", "r²SCAN single point in VASP, with Bader's charges by critic2 (119 atoms): 109 s on 32 vCPUs (Intel Xeon).", "single points in VASP (r²SCAN, HSE06), 2 runs (117 to 119 atoms): 395 to 1,461 s each on 32 vCPUs (Intel Xeon).", "single points of a free atom or molecule in VASP, in several spin states (r²SCAN, HSE06) (2 atoms): 53 s on 16 vCPUs (AMD EPYC)."]}